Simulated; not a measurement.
{"material": "Nb₂AlC on AlGaN₂(000-1)", "family": "contacts to nitride semiconductors", "design": {"semiconductor": "AlGaN2", "face": "(000-1)", "contact": "Nb2AlC"}, "name": "Nb₂AlC on AlGaN₂(000-1)", "semiconductor": "AlGaN2", "semiconductor_face": "(000-1)", "contact": "Nb2AlC", "contact_structure": "MAX phase", "contact_space_group": "P6_3/mmc", "spin": "none, so any magnetic order is left out", "terminating_element": null, "segregated_element": null, "method": "Periodic cells of alternating semiconductor and contact, each with two interfaces and its own orientation of the contact, which takes the strain. The learned potential PET-MAD chose each cell's endings and arrangement. Our DFT code then relaxed all but the semiconductor's middle in r²SCAN (PAW, 480 eV). A barrier joins r²SCAN's Fermi level to the bulk's HSE06 band edges through the electrostatic potential in that middle, with spin–orbit coupling in the valence edge. It is the named face's, and the interface energy is the mean of that face's and the opposite one's. The interface energy is against the bulk semiconductor and the strained contact, whose strain energy is the learned potential's, at the chemical potentials given, which are in the middle of any range that is left free, and against the pure element for any added atoms. That with no reservoir has each cell at the potentials that favour it least, of those that the two crystals allow with the difference between the two mixed elements held as given. A relaxation has settled once its forces are under 0.12 eV/Å and the next step promises under 0.03 eV, or once they are under 0.35 eV/Å and two steps have gained under 0.03 eV.", "check_against_measurements": {"summary": "This method failed its comparison with measurements on such contacts. Against published electron barriers of 13 contacts on GaN and AlN, it was 1.16 eV off (root mean square), though studies of n-type and p-type layers differ by more than that among themselves. Within one study, the difference between two contacts was 1.00 eV off, which is worse than the 0.42 eV of predicting none. AlGaN₂, BN, most compounds and interface energies are unchecked. That comparison came before the search was made to favour stoichiometric faces, and a rerun of most of its cases was still worse than predicting none. The calculated gaps of GaN and AlN are 3.15 and 5.61 eV, against a measured 3.43 (Liu et al., MRS Proceedings) and 6.02 (Physical Review B 82, 075208, 2010). So these values are this method's, and aren't known to be a real contact's.", "properties": {}}, "notes": ["across this face the ordered alloy is a stack of pure planes, and each face is tried with only three of its four endings, so which parent compound's layer the contact meets, and a surplus of up to a plane, needn't be a preference", "on this polar face the barrier is rough, as the potential's slope in the semiconductor's middle is followed in a straight line to the face", "every interface is clean and at 0 K; the search lets the outer 3 to 4 Å of each crystal mix, which for a reactive metal can take up most or all of the contact, as that may be only 11 Å thick", "the search is short and can miss the lowest arrangement, and the barriers have no image lowering or band bending", "the k-mesh is shifted to leave out the zone's centre, so states at a band's very edge aren't sampled; a negative barrier means that the Fermi level lies in the band, and its size is rough", "VASP supplied the band edges' small steps from the k-mesh to the true extrema, and the spin–orbit shift", "the two mixed elements' chemical potentials differ as the energies of formation of AlN and GaN do, or as nearly as the contact allows", "in choosing the cells, any more or less N than a stoichiometric face has was priced at whichever end of the semiconductor's range of chemical potentials favours it least", "AlGaN₂ is an ordered crystal, which stands for the alloy with equal parts", "the search could add or remove outer atoms, so the element that meets the contact needn't be the one that usually ends this face"], "caution": "Some of these results are doubtful; see the notes after them.", "electron_barrier_eV": 1.43, "hole_barrier_eV": 2.75, "hse06_band_gap_eV": 4.18, "interface_energy_J_per_m2": -0.47, "interface_energy_with_no_reservoir_J_per_m2": -0.11, "values_are": "means over the cells", "cells_without_a_result": 0, "barrier_standard_error_eV": 0.5, "barrier_standard_error_is": "from these cells' scatter", "chemical_potentials_against_the_elements_eV": {"Al": -2.14, "Ga": -0.18, "N": -1.11, "Nb": -0.09, "C": -0.18}, "cells": [{"contact_face": "(0001)", "contact_strains_percent": [1.3, 1.3], "area_angstrom2": 25.7, "formula": "C9Al18Ga12N27Nb19", "electron_barrier_eV": 1.93, "hole_barrier_eV": 2.25, "interface_energy_J_per_m2": -0.49, "rough_electron_barrier_at_the_opposite_face_eV": 2.29, "k_mesh": [6, 6, 1], "largest_force_eV_per_angstrom": 0.086, "relaxation_settled": true, "thickest_mixed_layer_angstrom": 1.0, "contact_atoms": 34, "contact_atoms_over_3.6_angstrom_from_the_semiconductors": 24, "structure_from_the_learned_potential": {"lattice_angstrom": [[4.718, 2.724, 0.0], [-4.718, 2.724, 0.0], [3.142, 0.927, 41.717]], "species": ["Nb", "Nb", "Nb", "C", "C", "C", "Nb", "Nb", "Nb", "N", "N", "N", "Nb", "Ga", "N", "N", "N", "Ga", "Ga", "Al", "Al", "Al", "N", "N", "N", "Ga", "Ga", "Ga", "N", "N", "N", "Al", "Al", "Al", "N", "N", "N", "Ga", "Ga", "Ga", "N", "N", "N", "Al", "Al", "Al", "N", "N", "N", "Ga", "Ga", "Ga", "N", "N", "N", "Al", "Al", "Al", "N", "N", "N", "Nb", "Nb", "Nb", "C", "C", "C", "Nb", "Nb", "Nb", "Al", "Al", "Al", "Nb", "Nb", "Nb", "C", "C", "C", "Nb", "Nb", "Nb", "Al", "Al", "Al"], "cartesian_positions_angstrom": [[-0.007, 2.712, -15.285], [-3.128, 2.711, -15.286], [3.151, 2.688, -15.276], [0.006, 0.887, -14.141], [1.576, 3.612, -14.141], [-1.568, 3.611, -14.07], [-1.566, 1.715, -12.823], [0.12, 4.575, -12.811], [1.466, 1.851, -12.814], [-0.087, 2.753, -11.595], [-3.047, 2.753, -11.596], [3.153, 2.595, -11.537], [-1.569, 3.644, -10.598], [-1.574, 0.919, -7.531], [-1.574, 2.748, -7.205], [4.773, 2.736, -7.334], [1.518, 2.735, -7.333], [1.646, 0.918, -8.15], [-0.073, 3.64, -8.137], [-1.572, 2.754, -5.335], [0.042, -0.016, -5.392], [1.534, 2.707, -5.393], [-3.15, 3.638, -4.798], [-1.573, 0.892, -4.866], [0.005, 3.639, -4.798], [-3.145, 3.632, -2.846], [-1.573, 0.908, -2.846], [0.0, 3.632, -2.846], [-1.573, 2.724, -2.178], [0.0, 0.0, -2.178], [1.573, 2.724, -2.178], [-1.573, 2.724, -0.286], [0.0, 0.0, -0.286], [1.573, 2.724, -0.286], [-3.145, 3.632, 0.286], [-1.573, 0.908, 0.286], [0.0, 3.632, 0.286], [-3.145, 3.632, 2.252], [-1.573, 0.908, 2.252], [0.0, 3.632, 2.252], [-1.573, 2.724, 2.919], [0.0, 0.0, 2.919], [1.573, 2.724, 2.919], [-1.572, 2.724, 4.806], [0.002, 0.001, 4.806], [1.574, 2.725, 4.806], [-3.145, 3.632, 5.393], [-1.572, 0.908, 5.393], [0.0, 3.632, 5.393], [-1.572, 0.909, 7.344], [0.0, 3.633, 7.344], [1.574, 0.91, 7.344], [-1.573, 2.724, 8.026], [0.001, 0.001, 8.026], [1.572, 2.726, 8.026], [-1.57, 2.726, 9.902], [1.575, 2.725, 9.902], [-4.716, 2.726, 9.902], [-1.571, 0.91, 10.483], [0.003, 3.633, 10.483], [-3.143, 3.632, 10.483], [0.003, 3.633, 12.592], [-1.57, 0.909, 12.592], [-3.142, 3.633, 12.592], [0.002, 1.817, 13.817], [-3.144, 1.817, 13.817], [3.147, 1.817, 13.817], [-1.569, 2.725, 15.066], [1.576, 2.725, 15.066], [0.003, 0.001, 15.066], [1.57, 0.909, 17.3], [-1.575, 0.909, 17.3], [-0.002, 3.633, 17.3], [-1.574, 2.726, 19.522], [-0.002, 0.002, 19.522], [1.571, 2.725, 19.522], [3.144, 1.818, 20.749], [-0.002, 1.818, 20.749], [-3.148, 1.817, 20.749], [1.572, 0.908, 21.972], [-1.574, 0.908, 21.972], [-0.0, 3.632, 21.973], [-1.573, 2.728, 24.191], [-0.004, 0.004, 24.191], [1.571, 2.717, 24.191]]}, "structure_relaxed_in_r2scan": {"lattice_angstrom": [[4.718, 2.724, 0.0], [-4.718, 2.724, 0.0], [3.142, 0.914, 41.694]], "species": ["Nb", "Nb", "Nb", "C", "C", "C", "Nb", "Nb", "Nb", "N", "N", "N", "Nb", "Ga", "N", "N", "N", "Ga", "Ga", "Al", "Al", "Al", "N", "N", "N", "Ga", "Ga", "Ga", "N", "N", "N", "Al", "Al", "Al", "N", "N", "N", "Ga", "Ga", "Ga", "N", "N", "N", "Al", "Al", "Al", "N", "N", "N", "Ga", "Ga", "Ga", "N", "N", "N", "Al", "Al", "Al", "N", "N", "N", "Nb", "Nb", "Nb", "C", "C", "C", "Nb", "Nb", "Nb", "Al", "Al", "Al", "Nb", "Nb", "Nb", "C", "C", "C", "Nb", "Nb", "Nb", "Al", "Al", "Al"], "cartesian_positions_angstrom": [[-0.003, 2.72, -15.292], [-3.135, 2.72, -15.292], [3.149, 2.712, -15.267], [0.002, 0.899, -14.132], [1.578, 3.623, -14.132], [-1.569, 3.623, -14.093], [-1.569, 1.751, -12.829], [0.107, 4.567, -12.825], [1.473, 1.842, -12.825], [-0.056, 2.753, -11.61], [-3.082, 2.753, -11.61], [3.149, 2.63, -11.563], [-1.569, 3.665, -10.609], [-1.572, 0.914, -7.563], [-1.572, 2.737, -7.2], [4.774, 2.741, -7.321], [1.519, 2.741, -7.321], [1.655, 0.93, -8.159], [-0.081, 3.653, -8.159], [-1.572, 2.746, -5.348], [0.041, -0.016, -5.408], [1.533, 2.708, -5.408], [-3.149, 3.637, -4.789], [-1.572, 0.889, -4.834], [0.004, 3.637, -4.789], [-3.145, 3.632, -2.846], [-1.573, 0.908, -2.846], [0.0, 3.632, -2.846], [-1.573, 2.724, -2.178], [0.0, 0.0, -2.178], [1.573, 2.724, -2.178], [-1.573, 2.724, -0.286], [0.0, 0.0, -0.286], [1.573, 2.724, -0.286], [-3.145, 3.632, 0.286], [-1.573, 0.908, 0.286], [0.0, 3.632, 0.286], [-3.145, 3.632, 2.252], [-1.573, 0.908, 2.252], [0.0, 3.632, 2.252], [-1.573, 2.724, 2.919], [0.0, 0.0, 2.919], [1.573, 2.724, 2.919], [-1.573, 2.725, 4.813], [0.0, 0.001, 4.813], [1.573, 2.725, 4.813], [-3.145, 3.634, 5.389], [-1.573, 0.91, 5.389], [0.0, 3.634, 5.389], [-1.573, 0.912, 7.352], [0.001, 3.635, 7.352], [1.573, 0.911, 7.352], [-1.572, 2.728, 8.014], [-0.0, 0.003, 8.014], [1.573, 2.727, 8.015], [-1.572, 2.73, 9.912], [1.573, 2.73, 9.912], [-4.718, 2.73, 9.912], [-1.572, 0.914, 10.461], [0.0, 3.638, 10.461], [-3.145, 3.638, 10.461], [0.001, 3.638, 12.578], [-1.573, 0.914, 12.578], [-3.145, 3.64, 12.577], [0.0, 1.818, 13.772], [-3.145, 1.818, 13.772], [3.146, 1.818, 13.772], [-1.572, 2.719, 15.016], [1.573, 2.719, 15.018], [0.0, -0.005, 15.016], [1.573, 0.902, 17.256], [-1.572, 0.907, 17.256], [-0.0, 3.631, 17.256], [-1.572, 2.718, 19.473], [0.0, -0.006, 19.473], [1.573, 2.718, 19.469], [3.146, 1.815, 20.7], [-0.0, 1.815, 20.7], [-3.145, 1.813, 20.698], [1.573, 0.909, 21.921], [-1.574, 0.91, 21.925], [0.002, 3.634, 21.925], [-1.572, 2.732, 24.149], [0.0, 0.008, 24.149], [1.573, 2.711, 24.151]]}}, {"contact_face": "(0001)", "contact_strains_percent": [1.3, 1.3], "area_angstrom2": 60.0, "formula": "C21Al49Ga28N69Nb42", "electron_barrier_eV": 0.94, "hole_barrier_eV": 3.25, "interface_energy_J_per_m2": -0.44, "rough_electron_barrier_at_the_opposite_face_eV": 2.22, "k_mesh": [4, 4, 1], "largest_force_eV_per_angstrom": 0.073, "relaxation_settled": true, "thickest_mixed_layer_angstrom": 0.0, "contact_atoms": 77, "contact_atoms_over_3.6_angstrom_from_the_semiconductors": 50, "structure_from_the_learned_potential": {"lattice_angstrom": [[6.291, 5.448, 0.0], [-7.864, 2.724, 0.0], [0.217, -2.989, 42.304]], "species": ["Nb", "Nb", "Nb", "Nb", "Nb", "Nb", "Nb", "C", "C", "C", "C", "C", "C", "C", "Nb", "Nb", "Nb", "Nb", "Nb", "Nb", "Nb", "N", "N", "N", "N", "N", "N", "N", "Al", "Al", "Al", "Al", "Al", "Al", "Al", "N", "N", "N", "N", "N", "N", "Ga", "Ga", "Ga", "Ga", "Ga", "Ga", "Ga", "N", "N", "N", "N", "N", "N", "N", "Al", "Al", "Al", "Al", "Al", "Al", "Al", "N", "N", "N", "N", "N", "N", "N", "Ga", "Ga", "Ga", "Ga", "Ga", "Ga", "Ga", "N", "N", "N", "N", "N", "N", "N", "Al", "Al", "Al", "Al", "Al", "Al", "Al", "N", "N", "N", "N", "N", "N", "N", "Ga", "Ga", "Ga", "Ga", "Ga", "Ga", "Ga", "N", "N", "N", "N", "N", "N", "N", "Al", "Al", "Al", "Al", "Al", "Al", "Al", "N", "N", "N", "N", "N", "N", "N", "Ga", "Ga", "Ga", "Ga", "Ga", "Ga", "Ga", "N", "N", "N", "N", "N", "N", "N", "Al", "Al", "Al", "Al", "Al", "Al", "Al", "N", "N", "N", "N", "N", "N", "N", "Nb", "Nb", "Nb", "Nb", "Nb", "Nb", "Nb", "C", "C", "C", "C", "C", "C", "C", "Nb", "Nb", "Nb", "Nb", "Nb", "Nb", "Nb", "Al", "Al", "Al", "Al", "Al", "Al", "Al", "Nb", "Nb", "Nb", "Nb", "Nb", "Nb", "Nb", "C", "C", "C", "C", "C", "C", "C", "Nb", "Nb", "Nb", "Nb", "Nb", "Nb", "Nb", "Al", "Al", "Al", "Al", "Al", "Al", "Al"], "cartesian_positions_angstrom": [[2.24, 2.862, -15.967], [-0.216, 4.803, -15.966], [2.693, 5.959, -15.967], [-2.722, 6.771, -15.95], [-0.64, 1.699, -15.951], [-6.073, 2.433, -15.949], [-3.145, 3.634, -15.932], [1.572, 4.543, -14.786], [-3.824, 5.309, -14.777], [-4.255, 2.209, -14.776], [-1.356, 3.385, -14.777], [4.5, 5.721, -14.748], [1.131, 1.42, -14.748], [-0.91, 6.487, -14.748], [-2.424, 1.822, -13.532], [-5.069, 3.922, -13.533], [-1.932, 5.162, -13.531], [0.386, 3.173, -13.462], [3.354, 4.199, -13.462], [0.985, 6.259, -13.46], [0.004, 0.002, -13.424], [-0.24, 4.894, -12.316], [2.787, 5.935, -12.315], [2.174, 2.796, -12.316], [-2.73, 6.658, -12.24], [-5.963, 2.475, -12.242], [-0.735, 1.772, -12.243], [-3.146, 3.63, -10.271], [-4.889, 2.673, -10.557], [-3.1, 5.619, -10.557], [-1.444, 2.599, -10.556], [3.096, 5.506, -10.47], [-0.025, 5.372, -10.469], [1.65, 2.736, -10.47], [-0.0, -0.004, -10.429], [3.176, 3.681, -9.88], [1.514, 6.353, -9.88], [0.03, 3.578, -9.88], [-1.516, 6.361, -9.85], [-6.326, 3.673, -9.852], [-1.592, 0.854, -9.852], [3.152, 3.646, -7.924], [1.558, 6.352, -7.925], [0.011, 3.619, -7.925], [-6.299, 3.648, -7.906], [-1.552, 6.352, -7.905], [-1.584, 0.89, -7.906], [-3.145, 3.63, -8.018], [0.0, -0.001, -7.255], [-4.702, 2.737, -7.313], [-1.592, 2.729, -7.313], [-3.141, 5.425, -7.313], [0.004, 5.432, -7.255], [3.131, 5.45, -7.256], [1.583, 2.733, -7.256], [-4.709, 2.728, -5.392], [-3.144, 5.438, -5.392], [-1.58, 2.728, -5.392], [0.002, 5.444, -5.368], [0.001, -0.001, -5.365], [1.576, 2.726, -5.368], [3.143, 5.448, -5.368], [-6.284, 3.628, -4.812], [3.152, 3.628, -4.81], [-3.145, 3.63, -4.815], [-1.577, 6.35, -4.812], [-1.573, 0.913, -4.813], [-0.005, 3.626, -4.81], [1.572, 6.361, -4.81], [-6.291, 3.632, -2.846], [3.145, 3.632, -2.846], [-3.145, 3.632, -2.846], [-1.573, 6.356, -2.846], [-1.573, 0.908, -2.846], [0.0, 3.632, -2.846], [1.573, 6.356, -2.846], [-4.718, 2.724, -2.178], [-3.145, 5.448, -2.178], [-1.573, 2.724, -2.178], [0.0, 5.448, -2.178], [0.0, 0.0, -2.178], [1.573, 2.724, -2.178], [3.145, 5.448, -2.178], [-4.718, 2.724, -0.286], [-3.145, 5.448, -0.286], [-1.573, 2.724, -0.286], [0.0, 5.448, -0.286], [0.0, 0.0, -0.286], [1.573, 2.724, -0.286], [3.145, 5.448, -0.286], [-6.291, 3.632, 0.286], [3.145, 3.632, 0.286], [-3.145, 3.632, 0.286], [-1.573, 6.356, 0.286], [-1.573, 0.908, 0.286], [0.0, 3.632, 0.286], [1.573, 6.356, 0.286], [-6.291, 3.632, 2.252], [3.145, 3.632, 2.252], [-3.145, 3.632, 2.252], [-1.573, 6.356, 2.252], [-1.573, 0.908, 2.252], [0.0, 3.632, 2.252], [1.573, 6.356, 2.252], [-4.718, 2.724, 2.919], [-3.145, 5.448, 2.919], [-1.573, 2.724, 2.919], [0.0, 5.448, 2.919], [0.0, 0.0, 2.919], [1.573, 2.724, 2.919], [3.145, 5.448, 2.919], [-4.716, 2.724, 4.797], [-3.144, 5.449, 4.804], [-1.573, 2.724, 4.799], [0.001, 5.45, 4.797], [0.002, -0.0, 4.799], [1.574, 2.726, 4.799], [3.146, 5.448, 4.797], [-6.288, 3.631, 5.395], [3.143, 3.636, 5.396], [-3.147, 3.628, 5.397], [-1.568, 6.356, 5.397], [-1.574, 0.906, 5.395], [-0.0, 3.634, 5.395], [1.573, 6.356, 5.402], [-6.29, 3.632, 7.335], [0.001, 3.635, 7.335], [-1.574, 0.91, 7.335], [1.572, 6.358, 7.341], [3.14, 3.635, 7.34], [-1.57, 6.361, 7.34], [-3.144, 3.628, 7.341], [-3.146, 5.45, 8.0], [-0.001, 0.012, 8.027], [1.563, 2.72, 8.028], [-1.564, 2.721, 8.029], [3.14, 5.46, 8.054], [0.01, 5.449, 8.056], [-4.725, 2.717, 8.056], [-3.145, 5.45, 9.864], [0.001, 0.003, 9.887], [1.572, 2.725, 9.889], [-1.57, 2.725, 9.89], [3.144, 5.408, 9.909], [-0.034, 5.474, 9.91], [-4.68, 2.745, 9.911], [-1.605, 6.386, 10.465], [3.138, 3.593, 10.468], [-3.106, 3.647, 10.467], [-0.002, 3.626, 10.588], [-1.564, 0.91, 10.589], [-6.297, 3.64, 10.59], [1.573, 6.358, 10.729], [-0.003, 1.813, 12.368], [2.947, 3.052, 12.568], [-1.978, 6.814, 12.568], [-2.553, 3.751, 12.572], [3.41, 6.18, 12.577], [0.495, 4.846, 12.577], [-5.492, 2.589, 12.578], [1.776, 1.606, 13.702], [-0.716, 3.458, 13.703], [-1.077, 0.375, 13.703], [-0.22, 6.563, 13.738], [2.278, 4.7, 13.737], [-3.65, 2.347, 13.739], [-3.151, 5.448, 13.766], [-7.189, 2.873, 14.958], [1.098, 3.232, 14.958], [-1.785, 2.057, 14.959], [4.043, 4.428, 14.979], [-1.336, 5.172, 14.98], [-4.293, 4.01, 14.98], [1.568, 6.352, 15.003], [0.442, 4.912, 17.219], [2.905, 2.987, 17.21], [3.376, 6.101, 17.219], [-2.479, 3.748, 17.209], [-2.017, 6.878, 17.209], [-0.006, 1.814, 17.207], [-5.41, 2.6, 17.22], [1.568, 6.356, 19.434], [4.041, 4.411, 19.434], [-1.802, 2.076, 19.438], [-1.354, 5.187, 19.434], [-7.195, 2.855, 19.438], [1.118, 3.242, 19.438], [-4.275, 4.023, 19.435], [2.242, 4.67, 20.662], [-3.151, 5.448, 20.662], [-1.13, 0.389, 20.665], [-0.68, 3.503, 20.664], [-0.23, 6.614, 20.661], [1.793, 1.556, 20.666], [-3.601, 2.335, 20.662], [0.446, 4.93, 21.886], [2.919, 2.985, 21.886], [3.366, 6.097, 21.886], [-2.475, 3.762, 21.886], [-2.026, 6.874, 21.886], [-0.005, 1.817, 21.887], [-5.396, 2.592, 21.886], [1.575, 6.342, 24.108], [4.047, 4.42, 24.108], [-1.814, 2.075, 24.108], [-1.351, 5.186, 24.106], [-7.2, 2.854, 24.1], [1.123, 3.247, 24.1], [-4.271, 4.013, 24.1]]}, "structure_relaxed_in_r2scan": {"lattice_angstrom": [[6.291, 5.448, 0.0], [-7.864, 2.724, 0.0], [0.219, -2.996, 42.244]], "species": ["Nb", "Nb", "Nb", "Nb", "Nb", "Nb", "Nb", "C", "C", "C", "C", "C", "C", "C", "Nb", "Nb", "Nb", "Nb", "Nb", "Nb", "Nb", "N", "N", "N", "N", "N", "N", "N", "Al", "Al", "Al", "Al", "Al", "Al", "Al", "N", "N", "N", "N", "N", "N", "Ga", "Ga", "Ga", "Ga", "Ga", "Ga", "Ga", "N", "N", "N", "N", "N", "N", "N", "Al", "Al", "Al", "Al", "Al", "Al", "Al", "N", "N", "N", "N", "N", "N", "N", "Ga", "Ga", "Ga", "Ga", "Ga", "Ga", "Ga", "N", "N", "N", "N", "N", "N", "N", "Al", "Al", "Al", "Al", "Al", "Al", "Al", "N", "N", "N", "N", "N", "N", "N", "Ga", "Ga", "Ga", "Ga", "Ga", "Ga", "Ga", "N", "N", "N", "N", "N", "N", "N", "Al", "Al", "Al", "Al", "Al", "Al", "Al", "N", "N", "N", "N", "N", "N", "N", "Ga", "Ga", "Ga", "Ga", "Ga", "Ga", "Ga", "N", "N", "N", "N", "N", "N", "N", "Al", "Al", "Al", "Al", "Al", "Al", "Al", "N", "N", "N", "N", "N", "N", "N", "Nb", "Nb", "Nb", "Nb", "Nb", "Nb", "Nb", "C", "C", "C", "C", "C", "C", "C", "Nb", "Nb", "Nb", "Nb", "Nb", "Nb", "Nb", "Al", "Al", "Al", "Al", "Al", "Al", "Al", "Nb", "Nb", "Nb", "Nb", "Nb", "Nb", "Nb", "C", "C", "C", "C", "C", "C", "C", "Nb", "Nb", "Nb", "Nb", "Nb", "Nb", "Nb", "Al", "Al", "Al", "Al", "Al", "Al", "Al"], "cartesian_positions_angstrom": [[2.239, 2.856, -15.934], [-0.221, 4.808, -15.938], [2.708, 5.962, -15.931], [-2.701, 6.758, -15.927], [-0.656, 1.693, -15.926], [-6.069, 2.453, -15.925], [-3.145, 3.633, -15.932], [1.57, 4.541, -14.744], [-3.833, 5.312, -14.75], [-4.261, 2.203, -14.748], [-1.355, 3.388, -14.745], [4.496, 5.72, -14.725], [1.13, 1.417, -14.725], [-0.913, 6.488, -14.727], [-2.449, 1.88, -13.5], [-5.023, 3.904, -13.502], [-1.976, 5.121, -13.504], [0.419, 3.136, -13.466], [3.363, 4.251, -13.462], [0.927, 6.24, -13.467], [-0.004, 0.002, -13.443], [-0.249, 4.879, -12.313], [2.77, 5.948, -12.312], [2.188, 2.799, -12.313], [-2.759, 6.642, -12.237], [-5.947, 2.465, -12.237], [-0.736, 1.794, -12.242], [-3.145, 3.631, -10.147], [-4.88, 2.677, -10.556], [-3.104, 5.611, -10.556], [-1.451, 2.608, -10.555], [3.092, 5.518, -10.473], [-0.033, 5.367, -10.475], [1.661, 2.737, -10.474], [0.002, -0.001, -10.428], [3.176, 3.696, -9.876], [1.504, 6.35, -9.876], [0.041, 3.576, -9.877], [-1.517, 6.36, -9.847], [-6.322, 3.679, -9.847], [-1.595, 0.858, -9.848], [3.155, 3.649, -7.932], [1.554, 6.355, -7.932], [0.011, 3.616, -7.932], [-6.295, 3.65, -7.912], [-1.555, 6.351, -7.912], [-1.585, 0.896, -7.912], [-3.145, 3.632, -8.056], [0.0, -0.0, -7.251], [-4.702, 2.736, -7.299], [-1.591, 2.732, -7.3], [-3.143, 5.427, -7.299], [0.003, 5.431, -7.25], [3.13, 5.455, -7.25], [1.586, 2.735, -7.25], [-4.708, 2.729, -5.398], [-3.146, 5.437, -5.398], [-1.581, 2.73, -5.398], [0.001, 5.444, -5.372], [0.0, 0.0, -5.37], [1.576, 2.727, -5.372], [3.142, 5.45, -5.372], [-6.285, 3.63, -4.802], [3.152, 3.631, -4.8], [-3.145, 3.632, -4.802], [-1.577, 6.352, -4.802], [-1.574, 0.914, -4.802], [-0.004, 3.627, -4.8], [1.571, 6.362, -4.8], [-6.291, 3.632, -2.846], [3.145, 3.632, -2.846], [-3.145, 3.632, -2.846], [-1.573, 6.356, -2.846], [-1.573, 0.908, -2.846], [0.0, 3.632, -2.846], [1.573, 6.356, -2.846], [-4.718, 2.724, -2.178], [-3.145, 5.448, -2.178], [-1.573, 2.724, -2.178], [0.0, 5.448, -2.178], [0.0, 0.0, -2.178], [1.573, 2.724, -2.178], [3.145, 5.448, -2.178], [-4.718, 2.724, -0.286], [-3.145, 5.448, -0.286], [-1.573, 2.724, -0.286], [0.0, 5.448, -0.286], [0.0, 0.0, -0.286], [1.573, 2.724, -0.286], [3.145, 5.448, -0.286], [-6.291, 3.632, 0.286], [3.145, 3.632, 0.286], [-3.145, 3.632, 0.286], [-1.573, 6.356, 0.286], [-1.573, 0.908, 0.286], [0.0, 3.632, 0.286], [1.573, 6.356, 0.286], [-6.291, 3.632, 2.252], [3.145, 3.632, 2.252], [-3.145, 3.632, 2.252], [-1.573, 6.356, 2.252], [-1.573, 0.908, 2.252], [0.0, 3.632, 2.252], [1.573, 6.356, 2.252], [-4.718, 2.724, 2.919], [-3.145, 5.448, 2.919], [-1.573, 2.724, 2.919], [0.0, 5.448, 2.919], [0.0, 0.0, 2.919], [1.573, 2.724, 2.919], [3.145, 5.448, 2.919], [-4.716, 2.726, 4.806], [-3.144, 5.45, 4.812], [-1.573, 2.725, 4.807], [-0.001, 5.451, 4.806], [0.002, 0.0, 4.807], [1.574, 2.726, 4.807], [3.146, 5.448, 4.806], [-6.288, 3.633, 5.387], [3.144, 3.635, 5.393], [-3.145, 3.631, 5.392], [-1.569, 6.359, 5.393], [-1.573, 0.907, 5.387], [0.0, 3.636, 5.386], [1.574, 6.358, 5.389], [-6.29, 3.635, 7.34], [0.001, 3.635, 7.338], [-1.57, 0.909, 7.341], [1.575, 6.359, 7.339], [3.145, 3.631, 7.353], [-1.575, 6.364, 7.354], [-3.139, 3.636, 7.352], [-3.145, 5.451, 8.004], [0.004, 0.015, 8.011], [1.563, 2.722, 8.008], [-1.561, 2.72, 8.006], [3.143, 5.457, 8.023], [0.009, 5.451, 8.019], [-4.72, 2.72, 8.019], [-3.144, 5.453, 9.911], [0.009, 0.003, 9.903], [1.566, 2.733, 9.895], [-1.57, 2.716, 9.892], [3.14, 5.413, 9.903], [-0.031, 5.481, 9.896], [-4.68, 2.741, 9.897], [-1.59, 6.392, 10.438], [3.124, 3.604, 10.447], [-3.104, 3.63, 10.435], [-0.012, 3.632, 10.551], [-1.561, 0.906, 10.553], [-6.285, 3.651, 10.554], [1.571, 6.363, 10.652], [-0.014, 1.8, 12.343], [2.962, 3.008, 12.566], [-1.999, 6.796, 12.582], [-2.567, 3.775, 12.547], [3.419, 6.164, 12.583], [0.476, 4.82, 12.563], [-5.498, 2.607, 12.572], [1.77, 1.584, 13.686], [-0.722, 3.462, 13.68], [-1.092, 0.366, 13.69], [-0.232, 6.562, 13.706], [2.27, 4.681, 13.695], [-3.634, 2.349, 13.705], [-3.156, 5.439, 13.801], [-7.217, 2.869, 14.932], [1.102, 3.219, 14.916], [-1.796, 2.069, 14.916], [4.018, 4.42, 14.958], [-1.339, 5.171, 14.961], [-4.3, 3.997, 14.957], [1.554, 6.345, 14.968], [0.456, 4.9, 17.184], [2.9, 2.976, 17.182], [3.37, 6.102, 17.186], [-2.477, 3.733, 17.178], [-2.028, 6.872, 17.182], [-0.004, 1.811, 17.173], [-5.406, 2.576, 17.186], [1.553, 6.344, 19.393], [4.022, 4.399, 19.393], [-1.817, 2.066, 19.397], [-1.37, 5.176, 19.39], [-7.214, 2.844, 19.398], [1.102, 3.23, 19.402], [-4.292, 4.01, 19.393], [2.238, 4.661, 20.625], [-3.156, 5.439, 20.62], [-1.136, 0.381, 20.625], [-0.685, 3.495, 20.626], [-0.236, 6.607, 20.62], [1.788, 1.547, 20.627], [-3.605, 2.325, 20.623], [0.452, 4.924, 21.848], [2.923, 2.977, 21.852], [3.372, 6.091, 21.853], [-2.47, 3.755, 21.848], [-2.022, 6.868, 21.844], [-0.0, 1.81, 21.853], [-5.39, 2.586, 21.85], [1.559, 6.341, 24.072], [4.04, 4.404, 24.073], [-1.818, 2.076, 24.071], [-1.363, 5.182, 24.07], [-7.21, 2.844, 24.063], [1.118, 3.24, 24.066], [-4.283, 4.006, 24.066]]}}], "notes_on_the_results": {"notes": ["a negative interface energy may mean that the two crystals gain by reacting, or may come from where a free chemical potential was put in its range. The barrier is that of the arrangements found, and another search could give a different one", "the search could add or remove atoms at the chemical potentials given, as if from a reservoir, and the interface energy includes what that gained; had the two crystals been their only source, with pure elements left over or the alloy's proportions shifted, the same cells would give −0.11 J/m², or less if those elements reacted in turn"]}, "run_times": ["structure search with the learned potential PET-MAD, 2 runs (85 to 209 atoms): 655 to 1,207 s each on 16 vCPUs (AMD EPYC).", "r²SCAN relaxation in our DFT code, 2 runs (85 to 209 atoms): 185 to 375 s each on 16 vCPUs (AMD EPYC, Intel Xeon).", "r²SCAN single point in our DFT code (85 atoms): 275 s on 16 vCPUs (Intel Xeon).", "r²SCAN single point in our DFT code (209 atoms): 338 s on 16 vCPUs (Intel Xeon)."]}